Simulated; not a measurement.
{"formula": "Hf3O3N2", "space_group": "Cmcm", "property": "point defect", "of": {"defect": "Cl on O's site", "site": ["O", "8f", 0, 0.0436, 0.116]}, "method": {"name": "HSE06 supercell at one k-point, with the atoms held where r²SCAN left them after a search in PBEsol, and corrected for its size", "program": "VASP 6.6.1, with our DFT code for the band gap and the permittivities, and pydefect 0.10.1 for the correction"}, "notes": ["VASP then ran HSE06 on three of the defect's structures and on the perfect cell, with the atoms held. Those are the states that were stable in r²SCAN or might become so, and the hybrid hasn't tested any other charge. The valence-band top is the perfect cell's highest level, moved by r²SCAN's step from its k-point to the true top, and the gap of 4.6 eV is HSE06's by our DFT code. These values leave out spin–orbit coupling, which hardly changes the ground state's gap.", "Only the nearest neighbours are listed, so longer bonds may be left out.", "The remaining notes are on the crystal's structure and ground state.", "The gap in r²SCAN is typically 20 to 30% too narrow, by our tests."], "caution": "Some of these results are doubtful; see the notes after them.", "structure": {"cell": {"a": 4.031, "b": 10.51, "c": 10.535}, "sites": [["Hf", "4c", 0, 0.1918, 0.25], ["Hf", "8f", 0, 0.1438, 0.5571], ["O", "4c", 0, 0.7519, 0.25], ["O", "8f", 0, 0.0436, 0.116], ["N", "8f", 0, 0.3008, 0.0789]], "relaxed_in": "r²SCAN", "starting_structure": "a calculated one from the Materials Project"}, "values": {"host_band_gap_eV": 4.58, "stable_charges": [1, 0, -1], "transition_levels": [{"charges": "+1/0", "above_valence_band_eV": 3.74, "below_conduction_band_eV": 0.84}, {"charges": "0/-1", "above_valence_band_eV": 3.9, "below_conduction_band_eV": 0.67}]}, "ground_state": {"method": "r²SCAN", "program": "our DFT code", "energy_above_hull_meV_per_atom": 25, "magnetic_order": "none"}, "notes_on_the_results": {"notes": ["Charges from +1 to −1 were calculated, in a supercell of 80 atoms whose images lie 10.5 Å apart. There, at one mean-value k-point, away from Γ, VASP relaxed 15 defect structures with PBEsol, and then, with r²SCAN, the best at each charge that the defect held. A relaxation stops, often at its first step in the second functional, once it is predicted to gain under 4 meV more in the first or 8 meV in the second, and that gain is counted. One that runs out of steps may have up to 50 meV left. The size correction (after Kumagai and Oba) uses a static permittivity of 12 to 22 by axis. Of two sites it is on the one that is lowest at a charge of +1, by 0.89 eV in PBEsol. Its other charges were started only there, and on another site its levels may differ.", "As the Fermi level rises through the gap, the defect's charge goes from +1 to 0, then −1. (+1/0) lies 3.74 eV above the valence-band top and 0.84 eV below the conduction-band bottom. (0/−1) lies 3.90 eV above the valence-band top and 0.67 eV below the conduction-band bottom.", "Counting from the valence-band top, the study from r²SCAN's energies, in the same gap, has (+1/0) at 3.61 eV; (0/−1) at 3.80 eV.", "At a charge of +1, it has 3 Hf at 2.49 to 2.72 Å, 2 N at 2.83 to 2.96 Å and 3 O at 2.84 to 2.93 Å, where O had 3 Hf at 2.06 to 2.11 Å, 2 O at 2.61 to 2.82 Å and 1 N at 2.73 Å, and lies 1.0 Å off the site. At a charge of 0, with one unpaired electron and 72% of the atoms' spin on three Hf, it has 3 Hf at 2.52 to 2.87 Å, 1 N at 2.74 Å and 3 O at 2.81 to 2.92 Å, where O had 3 Hf at 2.06 to 2.11 Å and 1 O at 2.82 Å, and lies 1.4 Å off the site. At a charge of −1, it has 2 Hf at 2.50 to 2.58 Å, 1 N at 2.70 Å and 3 O at 2.77 to 2.87 Å, where O had 3 Hf at 2.06 to 2.11 Å and 1 O at 2.82 Å (of which 1 Hf is now 3.06 Å away), and lies 1.6 Å off the site.", "The charge 0 is stable by only 0.08 eV, which is within this method's error, so it may not be stable at all. HSE06 often makes so wide a gap too narrow, by a few tenths of an eV or, in the widest, by over 2 eV, so levels may lie further from one edge or both than is given, and one just inside the true gap may be missed.", "The remaining notes are on the crystal's structure and ground state.", "The crystal lies 25 meV per atom above another structure of this formula, one from our own calculations in space group Cmc2_1."], "on_the_method": {"known_error": "Twenty donors' levels were 0.13 eV from measured ones on average, but the eight deeper than 0.1 eV were 0.3 off and the worst 1.2."}}, "run_times": {"this_property": ["Our DFT code, r²SCAN single point (16 atoms, 48 k-points): 7 s on 4 vCPUs (Intel Xeon).", "Our DFT code, HSE06 single point with band energies (16 atoms, 24 k-points, bands at 3 k-points): 56 s on 16 vCPUs (Intel Xeon).", "Our DFT code, r²SCAN single point with band energies (16 atoms, 96 k-points, bands at 4 k-points): 12 s on 4 vCPUs (Intel Xeon 6975P-C).", "Our DFT code, r²SCAN DFPT Γ-point phonons, permittivity and Born charges with their ground state (16 atoms, 48 k-points, further k-points of its own for the field's response): 60 s on 16 vCPUs (AMD EPYC).", "pydefect, finite-size charge corrections, 16 runs: 1 to 2 s each on 4 vCPUs (AMD EPYC), summing to 30 s.", "Its runs, timed or not, include those on the perfect crystal, and the semilocal search for the defect's structures."]}}